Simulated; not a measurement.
{"formula": "SrHgO2", "space_group": "R-3m", "property": "infrared spectrum", "method": {"name": "r²SCAN, from the harmonic vibrations at Γ and the Born charges", "program": "dft", "known_error": "In our tests of r²SCAN on 200 measured infrared and Raman lines of 41 crystals, half of the frequencies were within 1.6% and nine in ten within 7%, soft ones worst, but no intensity was compared with a measurement."}, "notes": ["By symmetry, the optical modes are A1g + Eg, seen in Raman spectra alone; and 2A2u + 2Eu, seen in infrared spectra alone.", "Only a few kinds of bond are examined in naming a mode's motion, so it may also stretch others.", "The lines are at their harmonic, transverse frequencies. Stability away from Γ wasn't calculated. Intensities are areas, averaged over directions and for a mole of the formula as it's written. A relative one has the largest as 100, and is null where symmetry forbids the line. Brackets give the direction of the field that is absorbed. Only the main shares of the kinetic energy are given.", "The values leave out spin–orbit coupling.", "The remaining notes are on the crystal's structure and ground state.", "A measured crystal that otherwise matches it is reported with a distortion to a lower symmetry, which the calculated one lacks.", "The gap in r²SCAN is typically 20 to 30% too narrow, by our tests."], "structure": {"cell": {"a": 3.833, "c": 19.06}, "sites": [["Sr", "3a", 0, 0, 0], ["Hg", "3b", 0, 0, 0.5], ["O", "6c", 0, 0, 0.3969]], "relaxed_in": "r²SCAN", "starting_structure": "a calculated one from the Materials Project"}, "values": {"infrared_active_lines": 4, "strongest_line_cm-1": 612, "its_intensity_km_per_mol": 961, "total_intensity_km_per_mol": 1671, "highest_polar_longitudinal_frequency_cm-1": 721, "lines": [{"frequency_cm-1": 94, "symmetry": "Eu (⊥ c)", "relative_intensity": 2, "raman_active": false, "kinetic_energy": "Sr 60%, Hg 36%"}, {"frequency_cm-1": 173, "symmetry": "A2u (∥ c)", "relative_intensity": 11, "raman_active": false, "kinetic_energy": "Sr 73%, Hg 24%"}, {"frequency_cm-1": 232, "symmetry": "Eg", "relative_intensity": null, "raman_active": true, "kinetic_energy": "O 100%", "motion": "turns HgO₂ groups"}, {"frequency_cm-1": 272, "symmetry": "Eu (⊥ c)", "relative_intensity": 61, "raman_active": false, "kinetic_energy": "O 86%", "motion": "bends HgO₂ groups"}, {"frequency_cm-1": 612, "symmetry": "A2u (∥ c)", "relative_intensity": 100, "raman_active": false, "kinetic_energy": "O 87%", "motion": "stretches Hg–O antisymmetrically"}, {"frequency_cm-1": 656, "symmetry": "A1g", "relative_intensity": null, "raman_active": true, "kinetic_energy": "O 100%", "motion": "stretches Hg–O symmetrically"}]}, "ground_state": {"method": "r²SCAN", "program": "dft", "energy_above_hull_meV_per_atom": 0, "magnetic_order": "none"}, "notes_on_the_results": {"notes": ["The Born charges, as means over directions and each element's atoms, are 2.59 for Sr, 1.11 for Hg and −1.85 for O. A line's dipole needn't follow from the mean Born charges, since their principal values run from 0.28 to 2.78 for Hg and from −2.78 to −1.38 for O."]}, "run_times": {"this_property": ["r²SCAN DFPT Γ-point phonons, permittivity and Born charges with their ground state (4 atoms, 108 k-points, further k-points of its own for the field's response): 18 s on 4 vCPUs (AMD EPYC)."]}}